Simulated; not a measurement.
{"formula": "Ba2CuMgFe2F14", "space_group": "C2/c", "property": "relaxed structure and formation energy", "method": {"name": "r²SCAN+U (U = 3 eV on Cu and 2.5 eV on Fe)", "program": "dft", "known_error": "On oxides, oxysalts and halides of mono- and divalent Cu in our tests, each left out of the fit of its elements' energies, it missed measured formation enthalpies by 0.02 eV per atom on average. Its competing phases and elements may have used any of our builds. Put on one zero, their energies agreed within 0.13 meV per atom in nine of ten, but about one magnetic run in fifty ended in another state."}, "notes": ["A learned potential took the relaxation's first steps, and DFT finished it. No distortion of lower symmetry was looked for, except any that an order of spins or orbitals brings, so the crystal may be unstable against one.", "The hull is built from a list of measured and predicted phases of these elements, in the same method. Most of those were relaxed by a learned potential and then loosely by DFT, which in a few left the potential's cell as it was.", "The energies of the metals with a U, and of O₂, F₂ and Cl₂, each have a shift that is fitted to measured formation enthalpies.", "In our tests on fluorides of Cr and Co, the method favoured the metal's higher valence by about 0.2 eV per metal atom, which bears on the energy above the hull.", "A label such as F1 counts that element's sites, in the structure's order.", "In our tests on five chlorides and bromides, the gap in r²SCAN with a U was up to 1.5 eV too narrow. We have tested no fluoride, whose gap may be several eV too narrow.", "r²SCAN+U can choose the wrong magnetic order, or give one to a crystal that really has none.", "Where Cu is beyond divalent, the gap and the moments can be false: r²SCAN with a U gave both to LaCuO₃, whose films are paramagnetic metals (Wang et al., arXiv:2504.07369, 2025)."], "caution": "Some of these results are doubtful; see the notes after them.", "structure": {"cell": {"a": 13.926, "b": 5.197, "c": 14.483, "beta": 91.28}, "sites": [["Ba", "8f", 0.1866, 0.4296, 0.1205], ["Cu", "4a", 0, 0, 0], ["Mg", "4e", 0, 0.9453, 0.25], ["Fe", "8f", 0.1168, 0.4845, 0.3728], ["F", "8f", 0.0062, 0.382, 0.6636], ["F", "8f", 0.0484, 0.07, 0.1216], ["F", "8f", 0.0773, 0.3113, 0.4856], ["F", "8f", 0.1086, 0.1936, 0.2889], ["F", "8f", 0.1353, 0.2123, 0.9533], ["F", "8f", 0.1684, 0.3021, 0.7749], ["F", "8f", 0.2471, 0.4063, 0.408]], "relaxed_in": "r²SCAN+U (U = 3 eV on Cu and 2.5 eV on Fe)", "before_relaxation": {"source": "a calculated one from the Materials Project", "space_group": "C2/c", "cell": {"a": 14.183, "b": 5.279, "c": 14.781, "beta": 91.93}, "sites": [["Ba", "8f", 0.1875, 0.4218, 0.124], ["Cu", "4a", 0, 0, 0], ["Mg", "4e", 0, 0.9358, 0.25], ["Fe", "8f", 0.1194, 0.4779, 0.3728], ["F", "8f", 0.0046, 0.3937, 0.6622], ["F", "8f", 0.0478, 0.0675, 0.1216], ["F", "8f", 0.0782, 0.301, 0.4847], ["F", "8f", 0.1082, 0.1901, 0.2881], ["F", "8f", 0.1415, 0.2324, 0.9548], ["F", "8f", 0.167, 0.3035, 0.7758], ["F", "8f", 0.2468, 0.3966, 0.4005]]}}, "values": {"formation_energy_eV_per_atom": -3.188, "energy_above_hull_meV_per_atom": 22, "band_gap_eV": 3.26, "gap_is_direct": true, "least_direct_gap_eV": 3.26, "density_g_per_cm3": 4.69, "volume_Å3_per_atom": 13.1, "magnetic_order": "ferrimagnetic", "kind_of_order_is_decided_in_this_method": false, "net_moment_μB_per_formula_unit": 9.0, "dimensions_of_bonding": 3, "is_polar": false, "nearest_neighbours_Å": {"Cu–F": 1.91, "Fe–F": 1.91, "Mg–F": 2.06, "Ba–F": 2.65}, "neighbours": {"Ba": "10 F at 2.65 to 2.96 Å [2 more F at 3.32 to 3.40 Å]", "Cu": "6 F (2 at 1.91, 2 at 1.96 and 2 at 2.30 Å) [CuF₆ octahedron, uneven bonds, angles 85 to 95°]", "Mg": "8 F (6 at 2.06 to 2.11 and 2 at 2.69 Å)", "Fe": "6 F at 1.91 to 1.97 Å [FeF₆ octahedron, angles 84 to 99°]", "F1 and F4": "1 Fe at 1.91 to 1.94 Å, 1 Mg at 2.06 to 2.11 Å and 1 Ba at 2.78 to 2.96 Å", "F2": "1 Cu at 1.91 Å, 1 Mg at 2.10 Å and 1 Ba at 2.68 Å", "F3": "1 Fe at 1.95 Å, 1 Cu at 1.96 Å (Fe–F–Cu 129°) and 1 Ba at 2.79 Å", "F5": "1 Fe at 1.97 Å, 1 Cu at 2.30 Å (Fe–F–Cu 117°) and 2 Ba at 2.75 and 2.82 Å", "F6": "1 Fe at 1.95 Å, 2 Ba at 2.65 and 2.77 Å and 1 Mg at 2.69 Å", "F7": "1 Fe at 1.92 Å and 2 Ba at 2.68 and 2.90 Å"}, "shortest_distances_of_other_pairs_Å": {"Mg–Fe": 3.38, "Cu–Fe": 3.54, "Ba–Fe": 3.58, "Cu–Mg": 3.63, "Ba–Cu": 3.82}, "lowest_mixture_of_other_formulas": [{"formula": "BaFeF5", "space_group": "P2_1/c", "share_of_atoms": 0.7, "formation_energy_eV_per_atom": -3.359, "structure_is_from": "the Materials Project"}, {"formula": "CuF2", "space_group": "P2_1/c", "share_of_atoms": 0.15, "formation_energy_eV_per_atom": -1.878, "structure_is_from": "the Materials Project"}, {"formula": "MgF2", "space_group": "P4_2/mnm", "share_of_atoms": 0.15, "formation_energy_eV_per_atom": -3.849, "structure_is_from": "the Materials Project"}], "energy_above_that_mixture_meV_per_atom": 22}, "notes_on_the_results": {"notes": ["Through its 10 F, Ba shares a face with 1 Fe, edges with 1 Ba, 1 Cu, 2 Mg and 2 Fe, and corners with 4 Ba, 2 Cu, 1 Mg and 2 Fe. Through its 6 F, Cu shares edges with 2 Ba, and corners with 4 Ba, 2 Mg and 4 Fe. Through its 8 F, Mg shares edges with 4 Ba and 2 Fe, and corners with 2 Ba, 2 Cu and 2 Fe. Through its 6 F, Fe shares a face with 1 Ba, edges with 2 Ba and 1 Mg, and corners with 2 Ba, 2 Cu and 1 Mg.", "The formation energy is relative to bcc Ba, Cu's fitted energy, hcp Mg, Fe's fitted energy and F₂'s fitted energy.", "No other structure of this formula was found to lie lower.", "The magnetic order is undecided, since the lowest states are too close to rank with confidence.", "Occupations of the d shells' natural orbitals, out of 1 for each spin, with U = 3 eV on Cu and 2.5 eV on Fe: Cu, majority 1.00 × 2, 0.99 × 3 and minority 1.00 × 2, 0.99 × 2, 0.20; Fe, majority 1.00, 0.99 × 4 and minority 0.21, 0.20, 0.08 × 2, 0.07.", "The electrons with a U may settle in several states, and this is the lowest that a search found in this cell.", "The band gap is direct, at the zone-boundary point k = (1, 0, 0). Both edges of the gap belong to the majority spin. Here k is in the reciprocal axes of the conventional cell."]}, "run_times": {"relaxation_and_ground_state": ["The learned potential PET-OMat, first guess at the structure, which DFT may not use (40 atoms): 15 s on 4 vCPUs (AMD EPYC).", "r²SCAN+U single point, 28 runs: from 13 s (40 atoms, 24 k-points, light settings) to 90 s (80 atoms, 40 k-points, spin-polarised) on 16 vCPUs (AMD EPYC), summing to 15 min.", "r²SCAN+U search for the lowest filling of the orbitals, 2 runs (40 atoms, spin-polarised, light settings): 64 s (9 k-points) and 92 s (5 k-points) on 4 vCPUs (AMD EPYC).", "r²SCAN+U relaxation (40 atoms, 24 k-points, spin-polarised, 7 steps): 51 s on 16 vCPUs (AMD EPYC).", "r²SCAN+U single point with band energies, 2 runs (40 atoms, 80 k-points, spin-polarised): 72 s (bands at 35 k-points) and 81 s (bands at 53 k-points) on 16 vCPUs (AMD EPYC).", "Together these used 5.2 vCPU-hours."]}}